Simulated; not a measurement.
{"formula": "Ga2S3", "space_group": "Cc", "property": "phonon spectrum", "method": {"name": "harmonic phonons by finite displacements in r²SCAN", "program": "The DFT code for the forces and phonopy 4.13 for the dynamical matrices, with our own scripts for the force constants, their interpolation and the sums", "known_error": "In our tests of r²SCAN on insulators without moments, the highest optical frequency at Γ, without any longitudinal shift, was typically 1.3% from the measured one (91 crystals) and the entropy at 298 K 1.2% (62), with nine in ten within about 6 and 4%, but one soft polar mode was 30% too low. Those tests had phonopy's usual interpolation, and not this one, which hasn't been tested against measurement. It's least sure for the softest sound waves, which it can make too stiff or too soft, and so for the displacements, above all in layers, chains or molecules."}, "notes": ["The force constants are from frozen waves at 6 distinct wavevectors, on a superlattice that is at least 12 Å across.", "The LO–TO splitting is from Born charges and ε∞ found by perturbation theory with r²SCAN.", "The optical frequencies at Γ are without the shift of the longitudinal modes.", "The sums over the modes are given whether or not the crystal survives to each temperature, and leave out anharmonicity and thermal expansion.", "An instability between the calculated wavevectors could be missed, as could a weak one to a uniform strain.", "The Debye temperature is that of a Debye spectrum with the same mean frequency, and can lie far from the usual one, which rests on the sound waves.", "Wavevectors q are in the reciprocal axes of the conventional cell.", "The remaining notes are on the crystal's structure and ground state.", "The gap in r²SCAN is typically 20 to 30% too narrow, by our tests."], "structure": {"cell": {"a": 11.254, "b": 6.458, "c": 7.059, "beta": 121.07}, "sites": [["Ga", "4a", 0, 0.0664, 0], ["Ga", "4a", 0.1591, 0.4023, 0.4903], ["S", "4a", 0.0303, 0.4128, 0.1076], ["S", "4a", 0.2021, 0.0893, 0.6343], ["S", "4a", 0.3631, 0.413, 0.117]], "relaxed_in": "r²SCAN", "starting_structure": "a measured one from the Crystallography Open Database"}, "values": {"has_imaginary_modes": false, "highest_frequency_cm-1": 432, "optical_frequencies_at_gamma_cm-1": [74, 82, 89, 100, 115, 115, 142, 146, 147, 158, 173, 226, 263, 275, 283, 304, 320, 326, 326, 329, 346, 348, 349, 384, 384, 405, 405], "highest_longitudinal_frequency_at_gamma_cm-1": 432, "frequencies_at_zone_boundary_cm-1": {"q = (1/2, 1/2, 0)": [50, 65, 82, 89, 93, 98, 106, 108, 116, 121, 138, 139, 154, 167, 230, 268, 271, 283, 308, 318, 325, 335, 340, 346, 349, 355, 386, 393, 409, 423], "q = (0, 0, 1/2)": [59, 59, 64, 64, 104, 104, 123, 123, 135, 135, 141, 141, 162, 162, 231, 231, 272, 272, 320, 320, 330, 330, 345, 345, 361, 361, 387, 387, 406, 406], "q = (1, 0, 0)": [60, 71, 74, 80, 95, 106, 113, 116, 120, 132, 134, 142, 154, 161, 244, 253, 265, 273, 312, 320, 325, 337, 338, 347, 348, 363, 385, 398, 406, 417], "q = (1/2, 1/2, 1/2)": [60, 80, 82, 88, 90, 110, 112, 116, 116, 132, 136, 142, 150, 156, 238, 252, 261, 280, 312, 325, 329, 335, 342, 344, 353, 357, 386, 390, 410, 418], "q = (1, 0, 1/2)": [69, 69, 76, 76, 101, 101, 113, 113, 119, 119, 131, 131, 157, 157, 251, 251, 273, 273, 319, 319, 332, 332, 343, 343, 358, 358, 386, 386, 411, 411]}, "dispersion_cm-1": {"(ζ, 0, 0)": {"ζ = 0": [0, 0, 0, 74, 82, 89, 100, 115, 115, 142, 147, 151, 158, 173, 226, 263, 276, 283, 306, 320, 326, 329, 337, 346, 349, 370, 384, 391, 405, 416], "ζ = 1/2*": [43, 46, 63, 77, 89, 94, 105, 115, 125, 132, 140, 151, 151, 169, 231, 264, 269, 277, 308, 323, 323, 331, 337, 347, 350, 366, 384, 395, 405, 416], "ζ = 1": [60, 71, 74, 80, 95, 106, 113, 116, 120, 132, 134, 142, 154, 161, 244, 253, 265, 273, 312, 320, 325, 337, 338, 347, 348, 363, 385, 398, 406, 417]}, "(0, ζ, 0)": {"ζ = 0": [0, 0, 0, 74, 82, 89, 102, 115, 116, 142, 146, 148, 162, 175, 226, 263, 275, 285, 304, 326, 326, 327, 341, 347, 348, 355, 384, 384, 405, 432], "ζ = 1/2*": [61, 65, 84, 86, 91, 94, 99, 114, 117, 120, 132, 144, 156, 166, 234, 263, 276, 281, 312, 316, 329, 335, 339, 342, 347, 357, 385, 393, 409, 423], "ζ = 1": [60, 71, 74, 80, 95, 106, 113, 116, 120, 132, 134, 142, 154, 161, 244, 253, 265, 273, 312, 320, 325, 337, 338, 347, 348, 363, 385, 398, 406, 417]}, "(0, 0, ζ)": {"ζ = 0": [0, 0, 0, 75, 82, 99, 100, 115, 117, 142, 147, 147, 158, 173, 227, 263, 276, 283, 320, 326, 326, 329, 339, 346, 349, 364, 384, 393, 405, 406], "ζ = 1/4*": [35, 36, 72, 74, 77, 101, 103, 123, 123, 142, 144, 153, 154, 168, 225, 252, 273, 277, 320, 322, 328, 329, 341, 348, 353, 364, 385, 391, 405, 406], "ζ = 1/2": [59, 59, 64, 64, 104, 104, 123, 123, 135, 135, 141, 141, 162, 162, 231, 231, 272, 272, 320, 320, 330, 330, 345, 345, 361, 361, 387, 387, 406, 406]}}, "density_of_states": {"bin_width_cm-1": 25, "percent_of_modes": [0, 1, 6, 11, 12, 10, 6, 0, 0, 4, 6, 3, 7, 14, 6, 7, 7, 0]}, "mean_frequency_cm-1": 229, "mean_frequency_by_element_cm-1": {"Ga": 180, "S": 262}, "debye_temperature_of_the_mean_frequency_K": 439, "widest_gap_cm-1": 48, "branch_groups": [{"branches": 14, "range_cm-1": [0, 175], "kinetic_energy_percent": {"Ga": 58, "S": 42}}, {"branches": 4, "range_cm-1": [223, 285], "kinetic_energy_percent": {"S": 64, "Ga": 36}}, {"branches": 8, "range_cm-1": [304, 370], "kinetic_energy_percent": {"S": 84, "Ga": 16}}, {"branches": 2, "range_cm-1": [383, 398], "kinetic_energy_percent": {"S": 64, "Ga": 36}}, {"branches": 2, "range_cm-1": [405, 432], "kinetic_energy_percent": {"S": 77, "Ga": 23}}], "zero_point_energy_meV_per_atom": 42.6, "vibrational_free_energy_meV_per_atom": {"50 K": 42, "100 K": 39, "200 K": 24, "298 K": -1, "600 K": -118, "1000 K": -331}, "vibrational_entropy_J_per_K_mol_atoms": {"50 K": 2.8, "100 K": 8.9, "200 K": 20.0, "298 K": 28.3, "600 K": 44.6, "1000 K": 57.1}, "isochoric_heat_capacity_J_per_K_mol_atoms": {"50 K": 5.7, "100 K": 12.2, "200 K": 19.4, "298 K": 22.1, "600 K": 24.2, "1000 K": 24.7}, "isochoric_specific_heat_at_298_K_J_per_g_K": 0.469, "mean_on_site_force_constant_N_per_m": {"Ga": 184, "S": 154}, "rms_displacement_along_one_axis_at_298_K_Å": {"Ga": 0.098, "S": 0.103}, "rms_displacement_along_one_axis_at_0_K_Å": {"Ga": 0.044, "S": 0.053}, "rms_displacement_by_axis_at_298_K_Å": {"Ga": {"a": 0.1, "b": 0.099, "c": 0.093}, "S": {"a": 0.105, "b": 0.103, "c": 0.108}}}, "measured": ["The measured heat capacity is 22.52 J/(K·mol of atoms), at 298.15 K, by relaxation and Tian–Calvet calorimetry (Růžička et al., Materials, 2024).", "The measured standard entropy is 28.56 J/(K·mol of atoms), at 298.15 K, from low-temperature heat capacities (Růžička et al., Materials, 2024).", "A measured heat capacity is at constant pressure, and so tends to lie above one at constant volume. It also includes any share of the spins and of the conduction electrons.", "A measured entropy includes any share of the spins and of the conduction electrons, and what expansion adds, which a value at a fixed volume leaves out.", "Measured: heat capacity 24.999 cal/(mol K), or 20.919 J/(K·mol of atoms) (298 K).", "Measured: heat capacity 112.6 J/(mol K), or 22.52 J/(K·mol of atoms) (monoclinic ordered metal-deficient zinc blende, powder, 298 K, Tian-Calvet and relaxation calorimetry).", "Measured: heat capacity 24.999 cal/(mol K) (298 K).", "Measured: highest zone-centre phonon 411 cm⁻¹ (powder, infrared spectroscopy).", "Measured: highest zone-centre phonon 407 cm⁻¹ (powder, Raman scattering).", "Measured: standard entropy 28.46 J/(K·mol of atoms) (298 K).", "Measured: standard entropy 142 J/(mol K).", "Measured: standard entropy 139.75 J/(mol K) (298 K).", "Measured on Ga2S3 (γ, F-43m): zone-centre LO phonon 10.8 THz (298 K, infrared reflectivity)."], "ground_state": {"method": "r²SCAN", "program": "dft", "energy_above_hull_meV_per_atom": 0, "magnetic_order": "none"}, "notes_on_the_results": {"notes": ["For the interpolation, each force constant, apart from the dipoles' part, which is summed by Ewald's method, is shared among its pair's periodic images, with weights that fall as the seventh power of their distance, and the shares are then adjusted to meet Born and Huang's conditions of rotational invariance and zero stress. That leaves the modes at the superlattice's own wavevectors as they were calculated.", "The zone's boundary is listed only where a wave doubles the cell. The softest mode there has 63% of its kinetic energy on Ga and 37% on S.", "The dispersion's lines are in the reciprocal axes of the conventional cell, and run from Γ up to the wave that doubles the primitive cell. A point with * is interpolated, which is least sure for the lowest branches, and can make a real mode imaginary, or an imaginary one real. At ζ = 0 the longitudinal modes have their shift for that direction."]}, "run_times": {"this_property": ["r²SCAN single point, 31 runs (10 atoms, 128 k-points): 13 to 53 s each on 4 vCPUs, summing to 15 min.", "r²SCAN single point, 107 runs (20 atoms, 64 k-points): 11 to 50 s each on 16 vCPUs, summing to 29 min.", "r²SCAN DFPT permittivity and Born charges with their ground state (10 atoms, 72 k-points, 192-point k-mesh for the field's response in a reduced basis): 2.0 min on 16 vCPUs (Intel Xeon).", "phonopy, phonon spectrum and thermal properties from given force constants (10 atoms): 3 s on 4 vCPUs (Intel Xeon).", "phonopy, phonon spectrum and thermal properties from given force constants (10 atoms): 40 s on 1 vCPU (Intel Xeon).", "phonopy, phonon density of states from given force constants (10 atoms): 12 s on 1 vCPU (Intel Xeon).", "phonopy, phonon dispersion from given force constants (10 atoms): 1 s on 1 vCPU (Intel Xeon).", "Together these used 9.3 vCPU-hours."]}}